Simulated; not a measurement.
{"formula": "SrPdCd2", "space_group": "Cmcm", "property": "phonon spectrum", "method": {"name": "harmonic phonons by finite displacements in r²SCAN", "program": "The DFT code for the forces and phonopy 4.13 for the interpolation, with our own scripts for the force constants and sums", "known_error": "In our tests on crystals that r²SCAN makes metals without moments, the entropy at 298 K was typically 2% from the measured one and at worst 13% too low (13 crystals), the highest optical frequency at Γ, without any longitudinal shift, typically 4% and at worst 14% (14), and the zone's boundary wasn't tested."}, "notes": ["The force constants are from frozen waves at 14 distinct wavevectors, on a superlattice that is at least 16 Å across.", "The electrons are smeared by 0.15 eV, which weakens any anomaly that comes from the Fermi surface.", "The sums over the modes are given whether or not the crystal survives to each temperature, and leave out anharmonicity, thermal expansion and the electrons' part.", "The k-points can move a metal's low modes far: in our tests a denser mesh raised one by half in one metal, and made a large imaginary one real in another.", "An instability that the Fermi surface causes between the calculated wavevectors could be missed, as could a weak one to a uniform strain.", "The Debye temperature is that of a Debye spectrum with the same mean frequency, and can lie far from the usual one, which rests on the sound waves.", "The dispersion's lines are in the reciprocal axes of the conventional cell, and run from Γ up to the wave that doubles the primitive cell. A point with * is interpolated, which is least sure for the lowest branches, and can make a real mode imaginary.", "Wavevectors q are in the reciprocal axes of the conventional cell. After ≡ comes the shortest equivalent one."], "caution": "The crystal's structure or ground state is in some doubt; see the notes after the results.", "structure": {"cell": {"a": 4.451, "b": 10.663, "c": 8.113}, "sites": [["Sr", "4c", 0, 0.062, 0.25], ["Pd", "4c", 0, 0.7776, 0.25], ["Cd", "8f", 0, 0.3499, 0.0562]], "relaxed_in": "r²SCAN", "starting_structure": "a calculated one from the Materials Project"}, "values": {"has_imaginary_modes": false, "highest_frequency_cm-1": 148, "optical_frequencies_at_gamma_cm-1": [59, 67, 70, 71, 83, 87, 88, 92, 92, 100, 102, 106, 108, 113, 116, 126, 130, 136, 137, 139, 144], "frequencies_at_zone_boundary_cm-1": {"q = (0, 0, 1/2)": [33, 33, 43, 43, 58, 58, 78, 78, 88, 88, 88, 88, 95, 95, 106, 106, 111, 111, 132, 132, 137, 137, 141, 141], "q = (1/2, 1/2, 0)": [43, 49, 55, 65, 69, 75, 76, 76, 81, 82, 84, 89, 100, 101, 102, 114, 115, 115, 129, 132, 136, 139, 146, 147], "q = (1, 0, 0) ≡ (0, 1, 0)": [44, 48, 52, 52, 52, 66, 78, 80, 87, 92, 92, 92, 95, 100, 105, 107, 111, 116, 128, 129, 129, 139, 141, 144], "q = (1, 0, 1/2) ≡ (0, 1, 1/2)": [47, 47, 58, 58, 60, 60, 78, 78, 86, 86, 90, 90, 98, 98, 103, 103, 114, 114, 126, 126, 136, 136, 144, 144], "q = (1/2, 1/2, 1/2)": [51, 51, 64, 64, 69, 69, 73, 73, 86, 86, 89, 89, 92, 92, 108, 108, 122, 122, 126, 126, 139, 139, 146, 146]}, "dispersion_cm-1": {"(ζ, 0, 0)": {"ζ = 0": [0, 0, 0, 59, 67, 70, 71, 83, 87, 88, 92, 92, 100, 103, 106, 108, 113, 116, 126, 130, 136, 137, 139, 144], "ζ = 1/4*": [34, 36, 56, 62, 65, 66, 68, 75, 75, 81, 86, 94, 95, 100, 106, 108, 121, 123, 128, 133, 134, 136, 139, 145], "ζ = 1/2": [46, 52, 53, 62, 69, 73, 74, 77, 80, 84, 88, 89, 89, 100, 105, 114, 116, 118, 129, 135, 136, 139, 144, 148], "ζ = 3/4*": [50, 50, 51, 58, 60, 64, 77, 81, 84, 86, 87, 92, 93, 94, 100, 114, 116, 124, 128, 133, 134, 136, 142, 145], "ζ = 1": [44, 48, 52, 52, 52, 66, 78, 80, 87, 92, 92, 92, 95, 100, 105, 107, 111, 116, 128, 129, 129, 139, 141, 144]}, "(0, ζ, 0)": {"ζ = 0": [0, 0, 0, 59, 67, 70, 71, 83, 87, 88, 92, 92, 100, 103, 106, 108, 113, 116, 126, 130, 136, 137, 139, 144], "ζ = 1/4*": [13, 14, 24, 62, 64, 70, 70, 82, 83, 89, 91, 97, 99, 102, 106, 108, 109, 119, 126, 130, 136, 137, 139, 145], "ζ = 1/2": [25, 28, 44, 58, 65, 67, 70, 79, 82, 89, 90, 97, 101, 103, 103, 105, 110, 121, 127, 129, 132, 139, 139, 145], "ζ = 3/4*": [35, 41, 53, 57, 60, 61, 78, 78, 82, 90, 91, 95, 98, 100, 103, 106, 111, 120, 128, 128, 129, 139, 141, 145], "ζ = 1": [44, 48, 52, 52, 52, 66, 78, 80, 87, 92, 92, 92, 95, 100, 105, 107, 111, 116, 128, 129, 129, 139, 141, 144]}, "(0, 0, ζ)": {"ζ = 0": [0, 0, 0, 59, 67, 70, 71, 83, 87, 88, 92, 92, 100, 103, 106, 108, 113, 116, 126, 130, 136, 137, 139, 144], "ζ = 1/8*": [9, 11, 16, 56, 67, 69, 73, 81, 86, 87, 94, 95, 99, 100, 105, 109, 113, 113, 129, 130, 136, 137, 138, 144], "ζ = 1/4*": [17, 21, 30, 51, 63, 65, 78, 78, 85, 88, 95, 95, 96, 100, 100, 109, 112, 112, 130, 133, 135, 137, 138, 144], "ζ = 3/8*": [25, 32, 37, 51, 54, 62, 75, 83, 84, 86, 92, 92, 96, 96, 104, 109, 111, 111, 131, 133, 136, 138, 138, 142], "ζ = 1/2": [33, 33, 43, 43, 58, 58, 78, 78, 88, 88, 88, 88, 95, 95, 106, 106, 111, 111, 132, 132, 137, 137, 141, 141]}}, "density_of_states": {"bin_width_cm-1": 10, "percent_of_modes": [0, 0, 1, 2, 5, 7, 9, 8, 13, 12, 9, 7, 6, 13, 8]}, "mean_frequency_cm-1": 95, "mean_frequency_by_element_cm-1": {"Sr": 102, "Pd": 101, "Cd": 89}, "debye_temperature_of_the_mean_frequency_K": 183, "widest_gap_cm-1": 0, "zero_point_energy_meV_per_atom": 17.7, "vibrational_free_energy_meV_per_atom": {"50 K": 16, "100 K": 9, "200 K": -22, "298 K": -64, "600 K": -239, "1000 K": -531}, "vibrational_entropy_J_per_K_mol_atoms": {"50 K": 8.3, "100 K": 20.8, "200 K": 36.6, "298 K": 46.2, "600 K": 63.5, "1000 K": 76.2}, "isochoric_heat_capacity_J_per_K_mol_atoms": {"50 K": 14.0, "100 K": 21.1, "200 K": 23.9, "298 K": 24.5, "600 K": 24.8, "1000 K": 24.9}, "isochoric_specific_heat_at_298_K_J_per_g_K": 0.234, "mean_on_site_force_constant_N_per_m": {"Sr": 58, "Pd": 71, "Cd": 59}, "rms_displacement_along_one_axis_at_298_K_Å": {"Sr": 0.116, "Pd": 0.114, "Cd": 0.118}, "rms_displacement_along_one_axis_at_0_K_Å": {"Sr": 0.046, "Pd": 0.043, "Cd": 0.044}, "rms_displacement_by_axis_at_298_K_Å": {"Sr": {"a": 0.117, "b": 0.102, "c": 0.128}, "Pd": {"a": 0.11, "b": 0.11, "c": 0.122}, "Cd": {"a": 0.114, "b": 0.129, "c": 0.111}}}, "ground_state": {"method": "r²SCAN", "program": "dft", "energy_above_hull_meV_per_atom": 0, "magnetic_order": "none"}, "notes_on_the_results": {"notes": ["The zone's boundary is listed only where a wave doubles the cell. The softest mode there has 53% of its kinetic energy on Cd, 27% on Pd and 20% on Sr, and moves the atoms mostly along b.", "The spectrum has no gap wider than 6 cm⁻¹.", "The remaining notes are on the crystal's structure and ground state.", "Learned potentials relaxed some other structures of this formula and put them higher, and DFT didn't calculate them, so one may still be lower."]}, "run_times": {"this_property": ["r²SCAN single point, 75 runs: from 21 s (8 atoms, 512 k-points) to 6.7 min (32 atoms, 128 k-points) on 16 vCPUs, summing to 3.5 h.", "phonopy, phonon spectrum and thermal properties from given force constants (8 atoms): 1 s on 4 vCPUs (Intel Xeon).", "phonopy, phonon density of states from given force constants (8 atoms): 2 s on 4 vCPUs (Intel Xeon).", "phonopy, phonon dispersion from given force constants (8 atoms): 1 s on 4 vCPUs (Intel Xeon).", "Together these used 55 vCPU-hours."]}}